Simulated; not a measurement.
{"formula": "CsAcF4", "space_group": "P4/mmm", "property": "orbital make-up of the electronic states", "method": {"name": "r²SCAN, with Löwdin's projections of the states", "program": "our DFT code", "known_error": "In our tests on 61 crystals, our DFT code and VASP agreed within 0.05 eV on a centre and 1 point on a share nine times in ten, but another choice of orbitals often changes a share by 10 to 60% of itself, and typically moves a centre by 0.1 eV, or by 0.3 for an early metal's d and 0.7 for a metal's p."}, "notes": ["Our DFT code projects the states on free atoms' orbitals, made orthogonal by Löwdin's method, and our own script averages over energy, so counts and shares are approximate.", "A shell's centre is the mean energy of the middle 80% of its filled states, over all its element's atoms, and its marks are the means around their 10% and 90% points. Its count includes its share of the bonds, so a formally empty shell has one too.", "What a shell has below the lowest energy that is counted, as in the 2s bands of N, O and F, is left out, so its count can be short.", "Energies are from the valence-band top, and states are counted down to −12 eV, or −17 for Cs 5p. A shell may have gaps between its marks, so its centre is a mean and needn't be a level. Weight in a distant band can pull a mark far out, and the centre too.", "The shares of the highest filled and the lowest empty state are means over any states that are degenerate with them. Those within 0.3 eV can differ, since a flatter band nearby can outweigh that state.", "The empty d shell of Cs isn't projected on, so the other atoms' shares take in part of that weight.", "The d shell of Ac is wide enough to take in part of the neighbours' states, so its weight in the filled states can be too high.", "The f shell of Ac is empty in the free atom, so its count is mixed in from other states, and its weight in the filled states depends much on the projection.", "These states are calculated without spin–orbit coupling, which would split Cs 5p.", "The remaining notes are on the crystal's structure and ground state.", "The gap of a halide in r²SCAN is typically 25 to 35% too narrow, by our tests."], "caution": "Some of these results are doubtful; see the notes after them.", "structure": {"cell": {"a": 4.254, "c": 6.999}, "sites": [["Cs", "1a", 0, 0, 0], ["Ac", "1d", 0.5, 0.5, 0.5], ["F", "4i", 0, 0.5, 0.3042]], "relaxed_in": "r²SCAN", "starting_structure": "a calculated one from the Open Quantum Materials Database"}, "values": {"filled_shells": {"Cs 5p": {"electrons_per_atom": 5.9, "centre_eV": -4.35, "lower_mark_eV": -4.7, "upper_mark_eV": -2.8}, "Ac 6d": {"electrons_per_atom": 0.8, "centre_eV": -1.5, "lower_mark_eV": -2.7, "upper_mark_eV": -0.8}, "Ac 5f": {"electrons_per_atom": 0.4, "centre_eV": -0.91, "lower_mark_eV": -3.1, "upper_mark_eV": -0.3}, "F 2p": {"electrons_per_atom": 5.6, "centre_eV": -0.83, "lower_mark_eV": -1.9, "upper_mark_eV": -0.2}}, "shares_within_0.3_eV_of_the_valence_band_top_percent": {"F 2p": 94, "Ac 5f": 1, "the rest": 5}, "shares_within_0.3_eV_of_the_conduction_band_bottom_percent": {"Ac 6d": 11, "F 2p": 3, "the rest": 85}, "shares_of_the_highest_filled_state_percent": {"F 2p": 100}, "shares_of_the_lowest_empty_state_percent": {"Ac 6d": 10, "F 2p": 2, "the rest": 88}}, "ground_state": {"method": "r²SCAN", "program": "our DFT code", "energy_above_hull_meV_per_atom": 25, "magnetic_order": "none"}, "notes_on_the_results": {"notes": ["The highest energy at which Cs 5p holds most of the states is −4.06 eV, and the next band begins 2.05 eV above that.", "The rest of the states lies in shells that aren't named, such as most elements' outer s, or in no orbital, as between the atoms. At the conduction-band bottom it is so large that the named shells are a poor description. Most metals' empty p shells aren't projected on, so their neighbours' counts and shares take in part of that weight.", "The remaining notes are on the crystal's structure and ground state.", "The crystal lies 25 meV per atom above another structure of this formula, one built by analogy with a form of KLaF₄, in space group Pnma."]}, "run_times": {"this_property": ["Our DFT code, r²SCAN single point with density of states (6 atoms, 144 k-points, 1,352-point k-mesh for the density of states): 39 s on 4 vCPUs (Intel Xeon)."]}}